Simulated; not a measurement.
{"formula": "Rb4U3SnO12", "space_group": "Im-3m", "property": "band gap", "method": {"name": "HSE06, without phonons or spin–orbit coupling, but for the values that name the coupling", "program": "dft", "known_error": "In our three tests on gaps that end in an empty f level, HSE06 without spin–orbit coupling lay 0 to 1.1 eV above the measured optical gap."}, "notes": ["Whether the gap is direct is left open, since the calculated cell is nearly 4 copies of a smaller one, whose bands it folds together.", "The change that spin–orbit coupling makes to the gap is from HSE06 made self-consistent with it."], "values": {"band_gap_eV": 2.5, "gap_type": null, "least_direct_gap_eV": null, "band_gap_with_spin_orbit_eV": 2.14}, "structure": {"cell": {"a": 8.737}, "sites": [["Rb", "8c", 0.25, 0.25, 0.25], ["U", "6b", 0, 0.5, 0.5], ["Sn", "2a", 0, 0, 0], ["O", "12d", 0.25, 0, 0.5], ["O", "12e", 0.2774, 0, 0]], "relaxed_in": "r²SCAN", "starting_structure": "a calculated one from the Alexandria database"}, "ground_state": {"method": "r²SCAN", "program": "dft", "energy_above_hull_meV_per_atom": 79, "band_gap_eV": 1.18, "band_gap_with_spin_orbit_eV": 1.0, "magnetic_order": "none"}, "run_times": {"this_property": ["HSE06 single point (20 atoms, 4×4×4 k-mesh): 73 s on 16 vCPUs (Intel Xeon).", "HSE06 single point with band energies (20 atoms, 3×3×3 k-mesh, bands at 1 k-point): 23 s on 16 vCPUs (AMD EPYC).", "HSE06+SOC single point with band energies (20 atoms, 3×3×3 k-mesh, bands at 1 k-point): 1.7 min on 32 vCPUs (AMD EPYC).", "Together these used 81 vCPU-minutes."]}}